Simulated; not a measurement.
{"formula": "RbBi2", "space_group": "Fd-3m", "property": "orbital make-up of the electronic states", "method": {"name": "r²SCAN+rVV10, with Löwdin's projections of the states", "program": "our DFT code", "known_error": "In our tests on 61 crystals, our DFT code and VASP agreed within 0.05 eV on a centre and 1 point on a share nine times in ten, but another choice of orbitals often changes a share by 10 to 60% of itself, and typically moves a centre by 0.1 eV, or by 0.3 for an early metal's d and 0.7 for a metal's p."}, "notes": ["Our DFT code projects the states on free atoms' orbitals, made orthogonal by Löwdin's method, and our own script averages over energy, so counts and shares are approximate.", "A shell's centre is the mean energy of the middle 80% of its filled states, over all its element's atoms, and its marks are the means around their 10% and 90% points. Its count includes its share of the bonds, so a formally empty shell has one too.", "Energies are from the Fermi level, and states are counted down to −17 eV. A shell may have gaps between its marks, so its centre is a mean and needn't be a level. Weight in a distant band can pull a mark far out, and the centre too.", "Densities of states are of both spins, and are converged to about 5%, except beside narrow peaks and in dips. Those at the Fermi level are averaged over about 0.1 eV, so beside a steep edge they take in its tail.", "The empty d shell of Rb isn't projected on, though those of Ca, Sr and Ba are. So the other atoms' figures take in part of that weight, and can read up to about a fifth higher than they would beside one of those three.", "The rest of the states lies in shells that aren't named, such as most elements' outer s, or in no orbital, as between the atoms. Most metals' empty p shells aren't projected on, so their neighbours' counts and shares take in part of that weight.", "These states are calculated without spin–orbit coupling, which would split Bi 6p and Rb 4p."], "values": {"filled_shells": {"Rb 4p": {"electrons_per_atom": 6.0, "centre_eV": -12.32, "lower_mark_eV": -12.6, "upper_mark_eV": -12.0}, "Bi 6s": {"electrons_per_atom": 1.9, "centre_eV": -10.66, "lower_mark_eV": -12.6, "upper_mark_eV": -7.2}, "Bi 6p": {"electrons_per_atom": 3.4, "centre_eV": -2.32, "lower_mark_eV": -5.9, "upper_mark_eV": -0.6}}, "states_at_the_fermi_level_per_eV_per_atom": 0.4, "mean_states_per_eV_per_atom_in_ranges_from_the_fermi_level": {"−1.5 to 0 eV": 0.47, "−0.3 to 0 eV": 0.43, "0 to 0.3 eV": 0.42, "0 to 1.5 eV": 0.39}, "shares_at_the_fermi_level_percent": {"Bi 6p": 89, "Bi 6s": 5, "the rest": 6}, "states_at_the_fermi_level_per_eV_per_atom_of_its_element": {"Bi 6s": 0.03, "Bi 6p": 0.53}}, "structure": {"origin_choice": 2, "cell": {"a": 9.554}, "sites": [["Rb", "8a", 0.125, 0.125, 0.125], ["Bi", "16d", 0.5, 0.5, 0.5]], "relaxed_in": "r²SCAN+rVV10", "starting_structure": "a calculated one from the Materials Project"}, "ground_state": {"method": "r²SCAN+rVV10", "program": "our DFT code", "energy_above_hull_meV_per_atom": 0, "magnetic_order": "none"}, "notes_on_the_results": {"notes": ["Within 1.5 eV of the Fermi level the density of states, per eV and atom and averaged over about 0.1 eV, is highest (0.63) at the lower end of that range. Within 1.5 eV of the Fermi level it is lowest (0.30) at +1.30 eV."]}, "run_times": {"this_property": ["Our DFT code, r²SCAN+rVV10 single point with density of states (6 atoms, 7×7×7 k-mesh, 12×12×12 k-mesh for the density of states): 20 s on 4 vCPUs (AMD EPYC)."]}}